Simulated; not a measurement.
{"formula": "K2Tl2OsO6", "space_group": "C2/m", "property": "refractive index and optical absorption", "method": {"name": "r²SCAN by independent particles, moved to HSE06's gap, without excitons, local fields, phonons or spin–orbit coupling", "program": "dft", "known_error": "In our tests on 54 crystals with direct gaps over 1.2 eV, it missed the refractive index measured below the gap by 3% on average, while Abbe numbers were about a quarter too high, and absorption near the edge was often only half the measured."}, "notes": ["If p, d or f levels of Tl and Os form a band edge, spin–orbit coupling mixes them, which can shrink the spread between polarisations.", "The onsets share the error of HSE06's gap. In our tests on 13 compounds of Ru, Rh or Os without moments, to which it gave under 2.3 eV, HSE06's gap was always wider than the measured one, by 0.35 eV on average."], "caution": "Some of these results are doubtful; see the notes after them.", "values": {"refractive_index_at_long_wavelengths": 2.99, "electronic_permittivity": 9.52, "refractive_index_at_589_nm": 2.17, "refractive_index_at_589_nm_by_polarisation": {"along c": 1.0, "perpendicular to the bc plane": 2.48, "along b": 3.02}, "birefringence_at_long_wavelengths": 1.808, "birefringence_at_589_nm": 2.024, "abbe_number": null, "onset_of_direct_absorption_at_1_per_μm_eV": 1.04, "onset_above_band_gap_eV": 0.13, "onset_of_direct_absorption_at_10_per_μm_eV": 1.13, "direct_absorption_at_589_nm_per_μm": 28, "efficiency_of_an_ideal_solar_cell_0.5_μm_thick_by_direct_absorption_percent": 26.2}, "structure": {"cell": {"a": 6.536, "b": 10.741, "c": 6.057, "beta": 105.24}, "sites": [["K", "4g", 0, 0.3446, 0], ["Tl", "4h", 0, 0.1624, 0.5], ["Os", "2a", 0, 0, 0], ["O", "4i", 0.1673, 0, 0.7818], ["O", "8j", 0.1699, 0.1217, 0.1689]], "relaxed_in": "r²SCAN", "starting_structure": "a calculated one from the Alexandria database"}, "ground_state": {"method": "r²SCAN", "program": "dft", "energy_above_hull_meV_per_atom": 36, "magnetic_order": "none"}, "notes_on_the_results": {"notes": ["Every transition is moved up by 0.24 eV, which makes the least direct gap 1.02 eV, as in HSE06. The band gap in HSE06 is 0.90 eV, and without phonons nothing is absorbed between the two.", "The transition across r²SCAN's least direct gap, at Γ, is allowed: its Kane energy 2|p|²/m is 1.95 eV, as a mean over polarisations.", "Some polarisation reaches 1 per μm at 1.02 eV, and at 1.79 eV all of them do, a spread of 0.77 eV. The first polarisation lies along c and the last perpendicular to the bc plane, 88° apart.", "Up to 8 eV, the mean ε₂, smoothed by 0.1 eV, has peaks of 13 at 1.3 eV, 7.4 at 3.5 eV, 2.9 at 5.0 eV and 3.4 at 6.3 eV.", "Light of 589 nm lies above the direct gap, so the index there is the real part of a complex one, which we haven't tested and which can change fast with the wavelength. The mean index doesn't rise from 656 nm to 486, where it is 2.39 and 2.00, so it has no Abbe number.", "The mean indices, the absorption, its onsets and the efficiency are from n and k averaged over the three principal polarisations, whose permittivities are the eigenvalues of the complex tensor. The electronic permittivity is the mean of those eigenvalues in the static limit, and so needn't be the mean index squared. At 589 nm the three polarisations have indices of 1.00, 2.47 and 3.02, and coefficients 4πk/λ of 59, 2.0 and 23 per μm. The onsets that are given for single polarisations are for linear ones, which needn't be these. Where the polarisations differ much, a real film or powder can be far from their mean, depending on its grains' size and orientation. For the first polarisation, ε₁ is negative, and a flat face would reflect 65% of the light, so the coefficient says how fast light dies away inside the crystal, and not how much of a beam is absorbed. Strong transitions at lower photon energies push at least one polarisation's ε₁ near or below zero there. Local fields and those transitions' lifetimes would move and weaken that resonance, so the values at this wavelength are only rough.", "Sunlight (AM1.5G) offers 52.1 mA/cm² above the band gap of 0.90 eV, of which a film 500 nm thick on a mirror, with no reflection at its front, absorbs 46.3 by direct transitions. With only the radiative loss of a perfect absorber with that gap, a film's efficiency would be 26.2%.", "Spin–orbit coupling, which is left out, narrows the least direct gap by 0.12 eV, and may move the onsets by as much.", "The remaining notes are on the crystal's structure and ground state.", "At its size, the gap in r²SCAN is typically 20 to 40% too narrow, by our tests, and can be under half the real one."]}, "run_times": {"this_property": ["HSE06 single point with band energies (11 atoms, 80 k-points, bands at 5 k-points): 21 s on 16 vCPUs (Intel Xeon).", "HSE06 single point (11 atoms, 80 k-points): 15 s on 16 vCPUs (Intel Xeon).", "r²SCAN single point with independent-particle optics (11 atoms, 180 k-points, 94 bands, k·p interpolation between the k-points): 92 s on 4 vCPUs (Intel Xeon).", "r²SCAN single point with independent-particle optics (11 atoms, 180 k-points, 1 k-point for the optics, 21 empty bands): 34 s on 4 vCPUs (Intel Xeon).", "Together these used 18 vCPU-minutes."]}}